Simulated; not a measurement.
{"formula": "Mn2AuC", "space_group": "R-3m", "property": "Bader charges", "method": {"name": "r²SCAN, with Bader's analysis of the density", "program": "our DFT code", "known_error": "In our tests on over 100 crystals, our DFT code's and VASP's mean charges of an element differed by 0.01 e in the median, and by about 0.3 e at most, in perchlorates, where our DFT code's match a calculation with all the electrons."}, "notes": ["A Bader charge is not an oxidation state: in a salt it's usually smaller, and in an alloy it also counts how the atoms share the space.", "Our own script averages the atoms' charges, and gives any maximum of the density on a bond between two like atoms of a non-metal or metalloid to those atoms.", "Electrons between the atoms, as in an electride, count as an atom's unless the density has a maximum there.", "The values leave out spin–orbit coupling.", "The remaining notes are on the crystal's structure and ground state.", "r²SCAN can give a metal moments that are too large, or that the real one lacks, and can choose the wrong order."], "structure": {"cell": {"a": 2.947, "c": 19.571}, "sites": [["Mn", "6c", 0, 0, 0.2209], ["Au", "3a", 0, 0, 0], ["C", "3b", 0, 0, 0.5]], "relaxed_in": "r²SCAN", "starting_structure": "a calculated one from the Alexandria database"}, "values": {"mean_charges_e": {"Mn": 1.03, "Au": -0.65, "C": -1.41}, "mean_basin_volumes_Å3": {"Mn": 9.5, "Au": 20.1, "C": 10.0}}, "ground_state": {"method": "r²SCAN", "program": "our DFT code", "energy_above_hull_meV_per_atom": 153, "magnetic_order": "antiferromagnetic"}, "run_times": {"this_property": ["Our DFT code, r²SCAN single point with Bader charges (8 atoms, 2,888 k-points, spin-polarised): 47 s on 16 vCPUs (AMD EPYC)."]}}